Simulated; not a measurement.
{"formula": "CaCo5Ge3", "space_group": "Cmcm", "property": "magnetocrystalline anisotropy and orbital moments", "method": {"name": "r²SCAN with spin–orbit coupling, in the projected form, by second variation, summed by tetrahedra, without the spins' canting", "program": "dft", "known_error": "On 20 ferromagnetic metals in our tests, given their measured structures and orders, it had the measured easy direction for 16 and the anisotropy constant within a factor of two for 10, but another order can reverse its sign. r²SCAN has no unique form for spins that can tilt. On 60 random magnets with small cells, in the DFT code but with smearing, older PAW data and coarser k-meshes, the spin–orbit part in its multicollinear form, which we trust less, differed from the projected form's by a median of 21%, and had the other sign for 6."}, "notes": ["The anisotropy field is 2K/M, the magnetic hardness is √(K/μ₀M²), and the bound on the energy product is for a coercivity as large as that field.", "The anisotropy is for 0 K, and includes the dipolar energy. We haven't tested the orbital moments against measurements.", "An element's sites are numbered as they come in the structure.", "The remaining notes are on the crystal's structure and ground state.", "r²SCAN puts the magnetic metals Cr, Fe and Co too low in energy beside many of their compounds, so one that has been made can seem unstable, most of all where that element is among its competing phases.", "r²SCAN can give a metal moments that are too large, or that the real one lacks, and can choose the wrong order."], "values": {"anisotropy_constant_MJ_per_m3": 0.24, "anisotropy_energy_meV_per_magnetic_atom": 0.039, "easy_axis": "a", "hard_axis": "c", "direction_is_clear_of_the_k_point_error": true, "anisotropy_field_T": 1.2, "magnetic_hardness_parameter": 1.07, "bound_on_the_energy_product_kJ_per_m3": 52, "spin_magnetisation_T": 0.51, "orbital_moments_μB": {"spins along a": {"Ca": -0.002, "Co1": 0.086, "Co2": 0.03, "Co3": 0.057, "Ge1": 0.002}, "spins along b": {"Ca": -0.002, "Co1": 0.076, "Co2": 0.03, "Co3": 0.055, "Ge1": -0.003}}}, "structure": {"cell": {"a": 3.948, "b": 12.532, "c": 10.686}, "sites": [["Ca", "4c", 0, 0.2021, 0.25], ["Co", "4a", 0, 0, 0], ["Co", "8f", 0, 0.1839, 0.555], ["Co", "8f", 0, 0.4619, 0.1397], ["Ge", "4c", 0, 0.9034, 0.25], ["Ge", "8f", 0, 0.3654, 0.5505]], "relaxed_in": "r²SCAN", "starting_structure": "a calculated one from the Alexandria database"}, "ground_state": {"method": "r²SCAN", "program": "dft", "energy_above_hull_meV_per_atom": 69, "magnetic_order": "ferromagnetic"}, "notes_on_the_results": {"notes": ["Spin–orbit coupling is added to the collinear state by second variation. In r²SCAN the spin moments within atomic spheres are Co1 1.98, Co2 0.79, Co3 1.39, Ge1 −0.03 μB.", "The easiest direction is a. Spins along b cost 0.0395 meV per magnetic atom more, and along c, the hardest, 0.0913. The barrier between the first two is K = 0.239 MJ/m³, to within about 0.009 from the k-points and how they are summed.", "In meV per magnetic atom, the energy along b less that along a is made of +0.0274 from spin–orbit coupling in second variation with smearing, +0.0031 from removing the smearing and +0.0090 from the dipolar fields between the atoms (without a sample's shape). Half the change in each element's spin–orbit energy is Ca +0.0005, Co +0.0369, Ge −0.0094. That splits what two elements cause together equally between them, and would add up to the first part if second order were exact.", "Orbital moments are means over a site's atoms, projected on orthogonalised (Löwdin) atomic orbitals, in second variation, and positive where parallel to the atom's spin.", "The dipolar part is summed over the spin density of the run without spin–orbit coupling. It leaves out each atom's field on itself, taking an atom to be all the points that lie nearest to it.", "In its projected form, r²SCAN sees the spin density only along the direction that is being tested, so a tilt of the spins away from that direction has no exchange field. Symmetry lets the spins cant when they lie along some of these directions. The projected form leaves out the energy of that canting, which can exceed the whole anisotropy, and reverse its sign.", "The finest k-mesh has 1,536 points. The directions' energies are summed on it by tetrahedra, which have no smearing but converge more slowly with the k-mesh. The density, the spin and orbital moments and the elements' shares have a Gaussian smearing of 0.1 eV. The PAW data and the cutoff, of 561 eV, are the defaults of the DFT code."]}, "run_times": {"this_property": ["r²SCAN single point (18 atoms, 192 k-points, spin-polarised): 68 s on 8 vCPUs (Intel Xeon).", "NumPy and SciPy, dipolar sum over the spin density: 13 s on 8 vCPUs (Intel Xeon).", "r²SCAN single point with force-theorem magnetic anisotropy, continued from the converged state, 2 runs (18 atoms, 192 k-points, spin-polarised): 2.4 min and 10 min (1,536-point k-mesh for the non-self-consistent bands) on 8 vCPUs (Intel Xeon).", "Together these used 1.9 vCPU-hours."]}}